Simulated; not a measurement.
{"formula": "LaAu3Bi", "space_group": "Cmcm", "property": "relaxed structure and formation energy", "method": {"name": "r²SCAN", "program": "dft", "known_error": "On compounds other than oxides and halides in our tests, it missed measured formation enthalpies by 0.06 eV per atom and volumes by 1.6% on average. Its competing phases and elements may have used any of our builds. Put on one zero, their energies agreed within 0.13 meV per atom in nine of ten, but about one magnetic run in fifty ended in another state."}, "notes": ["A learned potential took the relaxation's first steps, and DFT finished it. No distortion of lower symmetry was looked for, except any that an order of spins or orbitals brings, so the crystal may be unstable against one.", "The hull is built from a list of measured and predicted phases of these elements, in the same method. Most of those were relaxed by a learned potential and then loosely by DFT, which in a few left the potential's cell as it was.", "In our tests the cohesive energies of 22 transition metals missed by 0.4 eV per atom on average, and a compound carries its elements' errors in proportion.", "The states at the Fermi level are averaged over about 0.1 eV.", "A label such as Au1 counts that element's sites, in the structure's order.", "The formation energy is relative to double hcp La, fcc Au and rhombohedral Bi.", "Our list of phases has no other structure of this formula, so none was compared."], "structure": {"cell": {"a": 3.819, "b": 27.69, "c": 4.612}, "sites": [["La", "4c", 0, 0.0773, 0.25], ["Au", "4c", 0, 0.3764, 0.25], ["Au", "4c", 0, 0.4742, 0.25], ["Au", "4c", 0, 0.6826, 0.25], ["Bi", "4c", 0, 0.7931, 0.25]], "relaxed_in": "r²SCAN", "before_relaxation": {"source": "a calculated one from the Alexandria database", "space_group": "Cmcm", "cell": {"a": 3.784, "b": 28.053, "c": 4.668}, "sites": [["La", "4c", 0, 0.0765, 0.25], ["Au", "4c", 0, 0.3767, 0.25], ["Au", "4c", 0, 0.4744, 0.25], ["Au", "4c", 0, 0.6816, 0.25], ["Bi", "4c", 0, 0.7918, 0.25]]}}, "values": {"formation_energy_eV_per_atom": -0.553, "energy_above_hull_meV_per_atom": 101, "cohesive_energy_eV_per_atom": 3.85, "band_gap_eV": 0.0, "states_at_fermi_level_per_eV_per_atom": 0.48, "unenhanced_sommerfeld_coefficient_mJ_per_K2_per_mol_of_atoms": 1.14, "density_g_per_cm3": 12.78, "volume_Å3_per_atom": 24.39, "magnetic_order": "none", "formation_energy_with_spin_orbit_eV_per_atom": -0.545, "band_gap_with_spin_orbit_eV": 0.0, "states_at_fermi_level_with_spin_orbit_per_eV_per_atom": 0.41, "dimensions_of_bonding": 3, "is_polar": false, "nearest_neighbours_Å": {"Au–Au": 2.71, "Au–Bi": 2.99, "La–Au": 3.26}, "neighbours": {"La": "12 Au at 3.26 to 3.48 Å and 2 La at 3.82 Å", "Au1": "3 Au (1 at 2.71 and 2 at 2.82 Å), 2 Bi at 2.99 Å and 4 La at 3.26 Å", "Au2": "3 Au at 2.71 Å and 6 La (4 at 3.32 and 2 at 3.43 Å)", "Au3": "2 Au at 2.82 Å, 5 Bi (1 at 3.06 and 4 at 3.07 Å) and 2 La at 3.48 Å", "Bi": "7 Au (2 at 2.99, 1 at 3.06 and 4 at 3.07 Å)"}, "shortest_distances_of_other_pairs_Å": {"Bi–Bi": 3.82}, "lowest_mixture_of_other_formulas": [{"formula": "La14Au51", "space_group": "P-6", "share_of_atoms": 0.703, "formation_energy_eV_per_atom": -0.712, "structure_is_from": "the Materials Project"}, {"formula": "La3Au3Bi4", "space_group": "I-43d", "share_of_atoms": 0.162, "formation_energy_eV_per_atom": -0.942, "structure_is_from": "the Materials Project"}, {"formula": "Bi", "share_of_atoms": 0.135}], "energy_above_that_mixture_meV_per_atom": 101}, "notes_on_the_results": {"notes": ["The values with spin–orbit coupling rest on a further run, with no atom moved. All the others leave it out. The coupling's change in the states at the Fermi level is only rough, above all near a band's edge, since its tetrahedra aren't corrected for the bands' curvature.", "No lower state came from starting with parallel or opposed spins."]}, "run_times": {"relaxation_and_ground_state": ["The learned potential PET-MAD, first guess at the structure, which DFT may not use (10 atoms): 17 s on 4 vCPUs (AMD EPYC).", "r²SCAN single point, 7 runs (10 atoms): from 13 s (160 k-points, light settings) to 29 s (160 k-points, spin-polarised, light settings) on 4 vCPUs (AMD EPYC), summing to 2.2 min.", "r²SCAN single point, 5 runs: from 11 s (10 atoms, 495 k-points) to 89 s (20 atoms, 80 k-points, spin-polarised, light settings) on 16 vCPUs, summing to 3.2 min.", "r²SCAN relaxation (10 atoms, 160 k-points, 6 steps): 11 s on 16 vCPUs (AMD EPYC).", "r²SCAN single point with band energies (10 atoms, 200 k-points, bands at 179 k-points): 18 s on 16 vCPUs (AMD EPYC).", "r²SCAN single point with density of states (10 atoms, 100 k-points, 800-point k-mesh for the density of states): 18 s on 16 vCPUs (AMD EPYC).", "r²SCAN+SOC single point with density of states (10 atoms, 100 k-points, 800-point k-mesh for the density of states): 22 s on 16 vCPUs (AMD EPYC).", "Together these used 80 vCPU-minutes."]}}